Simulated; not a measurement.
{"material": "amorphous SiO₂/largely crystalline HfO₂ with an oxide layer of 75% Ti and 25% C", "family": "dipole layers between amorphous silica and largely crystalline hafnia", "design": {"dopant": "Ti", "codopant": "C", "share": 25}, "added_cations_1e14_per_cm2": {"C": 1.81, "Ti": 5.44}, "method": "Learned potentials made this structure. NEP89 quenched the two films, and PET-MAD relaxed them, and then, with every mass set to 25 u, melted the middle of the stack at 5000 K, held it at 3200 K for 4.5 ps, cooled it to 1400 K in 9 ps and then to 100 K, and relaxed it. r²SCAN at 500 eV (PAW, Γ point, dipole correction) then relaxed it for up to 12 steps, towards 0.12 eV/Å. Atoms tagged 0 stayed where the potentials put them, and those tagged 2 moved as one body. The undoped stacks' and crystalline oxides' values were calculated beforehand in the DFT code, with the same PAW files. A threshold shift is the vacuum step of a blank, which is the same stack with a layer of HfO₂, less this stack's. In trials with C alone, no chain of bonds joined the silica to the hafnia in 12 of 16 cells. The shift of such a cell is that of two separate faces with the oxide between them, and not of a bonded gate stack. About half of the carbon was free CO₂.", "check_against_measurements": "This method missed its check: for six elements, differences between mean shifts were 0.32 V off, where 0.25 was allowed and predicting no change gives 0.44. That supports a large change's direction, and not its size. The other quantities are unchecked. No measured shift was compared for C. Measured with Ti alone, in other stacks: about +0.25 V for 1 nm of its oxide (Maeng et al., Applied Physics Letters 96, 082905, 2010).", "limits": "There is no silicon channel, gate metal or fixed charge, and the layer was put at the interface by hand. The potentials have no explicit long-range electrostatics. PET-MAD's energies favour large dipoles more than r²SCAN's do, so it probably exaggerates differences between layers. The slab's free faces can set its gap. The melt's height is fixed by an assumed volume for each oxide, which the added thickness mostly repeats.", "note": "This is one small glass. Its step scatters from glass to glass by 0.6 to 1.2 V, depending on the layer, so only the mean of many is a prediction. A state's shares are as the DFT code divides it among the atoms, and another division would give other shares.", "zero_of_the_shifts": "The blank only adds HfO₂ to HfO₂, which should shift nothing, yet its vacuum step lies 0.26 ± 0.05 V from that of the stack with no layer, for an unknown cause. So the zero of these shifts is unsure by about that much, and those from the blank were mostly more negative than the measured ones. This layer's mean shift is negative from the blank and positive from the stack with no layer, so the calculation doesn't show which way it moves a threshold.", "threshold_shift_of_all_cells_V": {"mean": -0.143, "standard_error": 0.059, "cells": 124, "mean_from_the_stack_with_no_layer": 0.131}, "r2SCAN": {"vacuum_step_hafnia_less_silica_eV": -1.071, "slab_gap_eV": 2.843, "highest_filled_state_shares": {"O": 0.95, "Si": 0.0, "Hf": 0.05, "Ti": 0.0, "C": 0.0}, "lowest_empty_state_shares": {"O": 0.2, "Si": 0.0, "Hf": 0.01, "Ti": 0.79, "C": 0.0}, "threshold_shift_V": -0.569, "largest_force_left_eV_per_angstrom": 0.072, "dopants": {"C": {"effective_coordination_number": 2.48, "oxygen_bond_angstrom": 1.217, "share_of_its_oxygens_on_Si": 0.2, "share_of_its_oxygens_on_Hf": 0.4}, "Ti": {"effective_coordination_number": 4.35, "oxygen_bond_angstrom": 1.872, "share_of_its_oxygens_on_Si": 0.26, "share_of_its_oxygens_on_Hf": 0.61}}, "Si_O_Si_bridges": 44, "oxygens_on_one_Si": 8, "O_O_bonds": 0}, "HSE06_on_that_structure": {"vacuum_step_hafnia_less_silica_eV": -1.165, "slab_gap_eV": 4.039}, "structure_from_the_learned_potentials": {"cell_angstrom": [10.5, 10.5, 29.0], "elements": "O O Si O Si O Si O O O O Si O Si O O Si O O O O O O Si O O O O Si O O O Si Si Si O O Si O O Si O Si O O Si Si O O Si O Si Si O Si Si O O O O O O O O O O O Si O O Si Si O O Hf Hf O O O Hf Hf O O O O Hf Hf O Hf O Hf Hf O O O O O O O Hf Hf O O O O O O O O O Hf Hf O O O Hf Hf O O Hf O Hf O O O O Hf O Hf Hf O Hf Hf O O O O O Hf O Hf O O O O O O O O Ti Ti O C C O O O O O Ti Ti Ti O Ti O O O O", "tags": "000011001110110101010000001100001000010110110011101011110100011001001010111221221112122122212111212211112111122112121222212221112221122212121221111111111111111111111111", "positions_angstrom": [[2.664, 7.051, 7.312], [5.564, 3.476, 7.783], [6.219, 0.589, 6.813], [2.446, 10.055, 8.723], [5.27, 4.149, 11.537], [7.298, 10.056, 10.048], [6.163, 3.412, 6.283], [1.375, 8.033, 5.279], [8.163, 8.52, 12.014], [6.739, 6.639, 9.823], [10.454, 7.581, 12.269], [8.824, 4.387, 7.101], [5.122, 5.776, 11.598], [4.144, 4.148, 14.34], [7.292, 1.156, 7.925], [0.897, 5.783, 10.657], [5.41, 6.345, 5.79], [4.107, 7.152, 9.638], [6.736, 7.254, 5.48], [9.799, 0.008, 9.234], [0.376, 8.959, 7.531], [8.032, 5.595, 7.781], [9.531, 3.603, 8.341], [0.558, 3.048, 8.363], [3.46, 4.846, 8.362], [6.916, 9.828, 6.079], [7.104, 8.291, 17.007], [4.481, 3.627, 12.85], [0.179, 8.973, 5.932], [4.008, 6.889, 5.095], [3.392, 2.081, 8.384], [5.607, 4.732, 5.466], [0.441, 4.255, 11.019], [7.649, 8.38, 6.271], [3.836, 6.4, 8.239], [9.908, 4.815, 5.96], [5.872, 1.86, 5.816], [9.384, 8.506, 13.072], [5.21, 6.528, 7.388], [0.903, 8.504, 10.064], [8.256, 3.021, 11.337], [7.77, 8.082, 7.881], [5.402, 7.037, 10.624], [9.302, 6.999, 9.758], [9.162, 8.438, 5.633], [3.307, 0.58, 7.761], [7.99, 6.815, 8.843], [3.744, 7.936, 14.567], [9.32, 4.216, 11.068], [0.934, 4.253, 5.855], [0.967, 3.744, 12.453], [4.21, 3.451, 8.647], [8.222, 0.64, 9.246], [6.822, 0.094, 12.643], [0.757, 9.648, 8.919], [6.939, 9.441, 11.506], [0.987, 2.714, 5.233], [4.596, 3.49, 10.228], [1.383, 4.032, 7.384], [1.86, 5.415, 5.222], [4.829, 0.07, 7.509], [1.023, 3.195, 9.898], [8.264, 1.998, 10.101], [2.594, 0.757, 6.306], [7.766, 3.491, 6.301], [2.603, 4.648, 14.472], [0.278, 0.039, 5.426], [2.464, 6.873, 5.692], [5.631, 8.465, 11.372], [0.528, 1.597, 7.615], [0.118, 7.221, 10.679], [1.073, 1.298, 6.085], [10.323, 9.674, 16.229], [10.27, 10.426, 20.261], [8.578, 4.9, 19.794], [2.43, 8.682, 23.484], [0.959, 8.686, 22.09], [10.291, 1.577, 18.118], [8.93, 8.694, 21.883], [2.432, 1.681, 23.483], [6.206, 1.513, 19.452], [2.381, 0.16, 19.439], [4.754, 1.25, 17.974], [1.284, 10.434, 23.905], [1.802, 1.952, 14.752], [2.431, 5.179, 23.481], [10.347, 3.432, 22.368], [7.372, 5.62, 18.421], [7.684, 5.184, 23.468], [3.729, 6.931, 23.854], [5.094, 6.933, 22.378], [9.215, 1.645, 19.794], [3.728, 10.432, 23.859], [7.125, 5.745, 15.508], [9.888, 4.908, 18.212], [10.283, 4.44, 15.187], [8.93, 1.683, 21.886], [1.884, 0.221, 16.534], [0.962, 5.181, 22.085], [5.092, 10.433, 22.381], [1.17, 3.801, 18.697], [8.908, 7.836, 14.47], [5.258, 6.14, 16.676], [9.912, 6.762, 20.174], [3.676, 8.687, 21.898], [7.248, 0.976, 17.689], [7.659, 2.995, 19.704], [5.027, 2.978, 20.158], [9.851, 10.047, 13.49], [6.206, 8.684, 22.085], [5.095, 3.432, 22.378], [3.462, 1.552, 16.308], [10.11, 3.459, 20.228], [6.208, 1.681, 22.091], [4.839, 8.894, 18.04], [10.349, 6.933, 22.367], [3.634, 8.921, 19.666], [8.981, 6.936, 23.836], [6.538, 10.431, 23.903], [7.683, 8.684, 23.47], [8.934, 5.185, 21.883], [0.398, 6.943, 18.448], [1.284, 3.433, 23.905], [8.979, 10.436, 23.846], [3.68, 1.68, 21.897], [4.889, 0.058, 20.278], [8.885, 5.169, 16.385], [1.835, 5.595, 18.403], [7.686, 1.682, 23.474], [10.346, 10.436, 22.371], [3.728, 3.428, 23.854], [0.772, 10.214, 18.211], [6.024, 7.133, 18.44], [6.208, 5.184, 22.084], [6.539, 3.436, 23.899], [1.286, 6.93, 23.899], [7.328, 7.916, 19.735], [8.979, 3.434, 23.839], [5.993, 10.09, 16.777], [3.68, 5.179, 21.898], [3.336, 1.924, 19.75], [0.962, 1.684, 22.089], [6.54, 6.935, 23.898], [4.736, 7.195, 20.022], [6.822, 3.712, 11.58], [9.627, 8.873, 18.406], [1.827, 8.374, 18.686], [9.742, 1.531, 15.137], [4.611, 0.089, 15.545], [8.1, 0.864, 13.728], [8.632, 9.024, 19.984], [2.036, 9.396, 14.019], [5.858, 5.768, 15.641], [2.912, 8.678, 14.309], [8.193, 3.401, 16.933], [2.123, 3.32, 20.3], [7.774, 10.163, 15.507], [7.711, 0.172, 20.021], [7.207, 1.999, 14.845], [0.598, 0.361, 15.016], [8.77, 8.605, 16.135], [8.244, 1.788, 16.303], [5.18, 5.425, 14.575], [1.117, 3.638, 14.242], [2.533, 2.614, 17.854], [8.727, 2.157, 12.62], [9.766, 6.975, 16.743], [4.411, 3.059, 15.46]]}, "structure_after_r2SCAN": {"cell_angstrom": [10.5, 10.5, 29.0], "elements": "O O Si O Si O Si O O O O Si O Si O O Si O O O O O O Si O O O O Si O O O Si Si Si O O Si O O Si O Si O O Si Si O O Si O Si Si O Si Si O O O O O O O O O O O Si O O Si Si O O Hf Hf O O O Hf Hf O O O O Hf Hf O Hf O Hf Hf O O O O O O O Hf Hf O O O O O O O O O Hf Hf O O O Hf Hf O O Hf O Hf O O O O Hf O Hf Hf O Hf Hf O O O O O Hf O Hf O O O O O O O O Ti Ti O C C O O O O O Ti Ti Ti O Ti O O O O", "tags": "000011001110110101010000001100001000010110110011101011110100011001001010111221221112122122212111212211112111122112121222212221112221122212121221111111111111111111111111", "positions_angstrom": [[2.664, 7.051, 7.312], [5.564, 3.476, 7.783], [6.219, 0.589, 6.813], [2.446, 10.055, 8.723], [5.267, 4.098, 11.544], [7.306, 10.007, 10.026], [6.163, 3.412, 6.283], [1.375, 8.033, 5.279], [8.147, 8.424, 11.975], [6.741, 6.623, 9.821], [10.457, 7.514, 12.244], [8.824, 4.387, 7.101], [5.145, 5.727, 11.602], [4.118, 3.996, 14.316], [7.292, 1.156, 7.925], [0.895, 5.734, 10.632], [5.41, 6.345, 5.79], [4.104, 7.123, 9.651], [6.736, 7.254, 5.48], [9.811, -0.003, 9.242], [0.376, 8.959, 7.531], [8.032, 5.595, 7.781], [9.531, 3.603, 8.341], [0.558, 3.048, 8.363], [3.46, 4.846, 8.362], [6.916, 9.828, 6.079], [7.053, 8.069, 16.962], [4.405, 3.541, 12.796], [0.179, 8.973, 5.932], [4.008, 6.889, 5.095], [3.392, 2.081, 8.384], [5.607, 4.732, 5.466], [0.437, 4.214, 11.023], [7.649, 8.38, 6.271], [3.836, 6.4, 8.239], [9.908, 4.815, 5.96], [5.872, 1.86, 5.816], [9.352, 8.392, 13.048], [5.21, 6.528, 7.388], [0.912, 8.471, 10.05], [8.255, 2.964, 11.377], [7.77, 8.082, 7.881], [5.402, 6.995, 10.632], [9.313, 6.973, 9.734], [9.162, 8.438, 5.633], [3.307, 0.58, 7.761], [7.988, 6.812, 8.84], [3.744, 7.85, 14.232], [9.317, 4.163, 11.101], [0.934, 4.253, 5.855], [0.991, 3.702, 12.443], [4.21, 3.451, 8.647], [8.224, 0.614, 9.246], [6.854, 0.029, 12.614], [0.763, 9.633, 8.923], [6.943, 9.378, 11.477], [0.987, 2.714, 5.233], [4.621, 3.468, 10.212], [1.383, 4.032, 7.384], [1.86, 5.415, 5.222], [4.829, 0.07, 7.509], [1.021, 3.161, 9.898], [8.26, 1.955, 10.128], [2.594, 0.757, 6.306], [7.766, 3.491, 6.301], [2.591, 4.517, 14.523], [0.278, 0.039, 5.426], [2.464, 6.873, 5.692], [5.618, 8.428, 11.37], [0.528, 1.597, 7.615], [0.129, 7.178, 10.653], [1.073, 1.298, 6.085], [10.341, 9.443, 16.158], [10.234, 10.179, 20.208], [8.506, 4.639, 19.767], [2.365, 8.433, 23.446], [0.895, 8.436, 22.052], [10.286, 1.364, 18.096], [8.866, 8.444, 21.845], [2.367, 1.431, 23.445], [6.16, 1.269, 19.449], [2.351, -0.073, 19.358], [4.736, 1.022, 17.929], [1.22, 10.184, 23.866], [1.76, 1.805, 14.705], [2.366, 4.929, 23.443], [10.283, 3.182, 22.33], [7.294, 5.381, 18.424], [7.62, 4.935, 23.43], [3.664, 6.682, 23.815], [5.029, 6.684, 22.34], [9.18, 1.396, 19.761], [3.663, 10.182, 23.821], [7.112, 5.551, 15.488], [9.821, 4.684, 18.196], [10.268, 4.218, 15.199], [8.866, 1.434, 21.848], [1.856, 0.059, 16.478], [0.898, 4.932, 22.047], [5.027, 10.183, 22.342], [1.11, 3.542, 18.652], [8.893, 7.69, 14.429], [5.218, 5.936, 16.625], [9.85, 6.568, 20.133], [3.612, 8.437, 21.86], [7.22, 0.737, 17.698], [7.612, 2.745, 19.684], [4.971, 2.737, 20.124], [9.816, 9.931, 13.46], [6.142, 8.434, 22.046], [5.03, 3.182, 22.339], [3.464, 1.366, 16.272], [10.051, 3.21, 20.192], [6.144, 1.432, 22.053], [4.777, 8.664, 17.995], [10.285, 6.684, 22.328], [3.581, 8.681, 19.624], [8.917, 6.687, 23.798], [6.474, 10.181, 23.864], [7.619, 8.435, 23.431], [8.87, 4.935, 21.845], [0.347, 6.696, 18.411], [1.219, 3.184, 23.866], [8.915, 10.186, 23.808], [3.616, 1.43, 21.859], [4.831, -0.19, 20.239], [8.85, 4.941, 16.369], [1.768, 5.344, 18.376], [7.621, 1.432, 23.436], [10.281, 10.186, 22.333], [3.664, 3.179, 23.815], [0.741, 9.976, 18.155], [5.965, 6.905, 18.404], [6.144, 4.935, 22.045], [6.474, 3.187, 23.861], [1.222, 6.681, 23.861], [7.267, 7.707, 19.678], [8.914, 3.185, 23.801], [5.953, 9.863, 16.754], [3.616, 4.929, 21.859], [3.282, 1.694, 19.712], [0.898, 1.434, 22.05], [6.476, 6.685, 23.859], [4.679, 6.958, 19.975], [6.811, 3.634, 11.636], [9.55, 8.679, 18.315], [1.759, 8.141, 18.646], [9.707, 1.336, 15.167], [4.586, -0.12, 15.511], [8.129, 0.76, 13.712], [8.596, 8.773, 19.94], [2.109, 9.452, 13.849], [5.844, 5.577, 15.602], [2.953, 8.665, 14.064], [8.15, 3.184, 16.944], [2.047, 3.063, 20.26], [7.767, 9.973, 15.514], [7.674, -0.078, 20.008], [7.179, 1.81, 14.857], [0.59, 0.205, 14.992], [8.742, 8.406, 16.124], [8.206, 1.569, 16.325], [5.19, 5.242, 14.523], [1.123, 3.506, 14.23], [2.516, 2.406, 17.809], [8.752, 2.106, 12.659], [9.711, 6.743, 16.708], [4.401, 2.867, 15.395]]}, "run_times": ["melt and quench of 2 cells with the learned potential PET-MAD, 64 runs (168 atoms): 2,254 to 6,858 s each on 4 vCPUs (AMD EPYC, Intel Xeon).", "r²SCAN relaxation, 124 runs (168 atoms): 97 to 1,110 s each on 16 vCPUs (AMD EPYC, Intel Xeon).", "HSE06 single point, 4 runs (168 atoms): 434 to 783 s each on 16 vCPUs (AMD EPYC, Intel Xeon)."]}